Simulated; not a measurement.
{"formula": "TaRh2Au", "space_group": "P4/mmm", "property": "electric field gradients and quadrupole couplings", "method": {"name": "r²SCAN", "program": "dft", "known_error": "These runs use's own PAW data, which differ from the ground state's."}, "notes": ["The gradients are for atoms at rest. Vzz is the tensor's principal value of largest size. A coupling is the size of eQVzz/h, for the isotope's tabulated quadrupole moment Q (Stone, IAEA, INDC(NDS)-0833, 2021).", "Spin–orbit coupling is left out, which can move the gradients at and beside Ta and Au. In our tests it moved some heavy elements' by next to nothing, and Bi's in Bi₂Se₃ by over half."], "caution": "Some of these results are doubtful; see the notes after them.", "structure": {"cell": {"a": 4.056, "c": 3.71}, "sites": [["Ta", "1a", 0, 0, 0], ["Rh", "2e", 0, 0.5, 0.5], ["Au", "1c", 0.5, 0.5, 0]], "relaxed_in": "r²SCAN", "starting_structure": "a calculated one from the Alexandria database"}, "values": {"sites": {"Ta": {"Vzz_1e21_V_per_m2": -3.36, "asymmetry": 0.0, "isotope": "181Ta", "quadrupole_coupling_size_MHz": 258, "highest_NQR_line_MHz": 55.2}, "Rh": {"Vzz_1e21_V_per_m2": -5.85, "asymmetry": 0.68}, "Au": {"Vzz_1e21_V_per_m2": -7.32, "asymmetry": 0.0, "Vzz_axis": "along c", "isotope": "197Au", "quadrupole_coupling_size_MHz": 96.9, "highest_NQR_line_MHz": 48.4}}}, "ground_state": {"method": "r²SCAN", "program": "dft", "energy_above_hull_meV_per_atom": 36, "magnetic_order": "none"}, "notes_on_the_results": {"notes": ["By Löwdin's projections in the DFT code, Au's d orbitals hold 9.51 electrons, and dxy + dx²−y² − (dxz + dyz)/2 − dz² is −0.07, with z along the axis of Vzz. These counts move charge from anions to cations, so they compare only between sites with like neighbours, and to about 0.03 electron. A positive imbalance makes Vzz more positive, but uneven p orbitals, which aren't counted, often outweigh it.", "The gradient at Au is less sure than the known error says. Those of linear gold(I) were 11 to 38% too small, and those of square-planar gold(III) up to 1.9 mm/s off, most of all where the measured one is near zero.", "At Ta and Rh, a coarser mesh of k-points may change the gradient by up to a quarter, or by 0.04 × 10²¹ V/m² where it is small."]}, "run_times": {"this_property": ["r²SCAN single point with electric field gradients (4 atoms, 16,464 k-points): 2.8 min on 4 vCPUs (Intel Xeon).", "r²SCAN single point with electric field gradients on a coarser k-mesh as a check (4 atoms, 6,358 k-points): 42 s on 4 vCPUs (Intel Xeon).", "r²SCAN single point (4 atoms, 3,328 k-points): 22 s on 4 vCPUs (AMD EPYC).", "Together these used 16 vCPU-minutes."]}}